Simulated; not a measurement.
{"title": "The residual resistivity of TiSi (FeB type) with Ti on sites of Si, 6.2 for each 100 of all its sites, which is 12% of its Si sites", "composition, at.%": {"Ti": 56.2, "Si": 43.8}, "the perfect crystal": "TiSi (FeB type), Pnma (62)", "series": ["The residual resistivity of TiSi (FeB type) with Ti on sites of Si", "The residual resistivity of TiSi (FeB type) with defects, about 6 for each 100 of all the crystal's sites", "The residual resistivity of silicides with the other element on sites of Si, about 6 for each 100 of all the crystal's sites"], "method": "The Kubo–Greenwood formula, summed by our own script on the levels and velocities of plane-wave PAW DFT in VASP 6.6.1, in PBEsol, r²SCAN and LDA, all on structures that PBEsol relaxed at 400 eV on 2×2×2 k-points. Each method has one self-consistent run on each cell, on 8 other inequivalent k-points, at 400 eV, with a Gaussian smearing of 0.1 eV and the PBE PAW datasets Si and Ti_pv. The moments are collinear and began parallel, but were free to turn over, and no other magnetic order was tried. Each spin's resistivity is fitted alone, and the two are combined in parallel, as if no spin flipped. PBEsol comes first, since r²SCAN tends to overestimate metals' moments. Since weak moments are easily lost, each run's charge first settled without spin, and moments of 1.2 μB on each Ti then had 20 steps of plain mixing, before Pulay's. The atoms' relaxation had no spin. The perfect crystal was run without spin. A periodic cell conducts perfectly by itself, so each one's conductivity, as a mean over directions, was summed with an added scattering rate η of 0.1 to 0.5 eV (a Lorentzian's half width), and fitted to 1/(ρ + aη) + cη. The result is the cells' mean ρ, and the extrapolation is our own. The atoms are at rest, so it leaves out phonons, as well as grain boundaries, surfaces, spin–orbit coupling and localisation beyond the cell.", "structures found by": "Three supercells of different shapes each had 96 Ti and 96 Si sites. In each, 12 random Si atoms were replaced by Ti. Each cell was shaken and relaxed on the learned potential PET-MAD, and PBEsol then relaxed its atoms and its cell. The disorder is frozen in, and wasn't annealed. We didn't calculate whether the crystal would hold so much, or would hold it in this form, so a real film may instead have other defects, clusters or a second phase.", "our tests": "We compared about 680 of our results with about 3 defects for each 100 sites, in PBEsol, with the dilute limit by another method and program, which they needn't match exactly. In hosts with ample carriers, about 530 defects with no spin gave a median of 0.99 times that limit, with four fifths between 0.78 and 1.22 times, and all between 0.3 and 2.5. Another 70 weak scatterers, whose limit is under 5 µΩ·cm, gave 0.8 to 2.3 times, and 34 that were run with spin 0.2 to 1.9. In semimetals and other hosts with few carriers, 46 gave 0.1 to 3.3 times. That leaves out the cases that we call unresolved and ten whose guests lay in another place, and no larger amount was compared. The functionals share these errors, so their spread is no bound on them.", "lab check": "This method narrowly passed its lab check on crystals. r²SCAN (or PBEsol, for three with moments) was off by a factor of 1.32 on average, where our limit for passing is 1.35, against the measured residual resistivities of 21 crystals with 2 to 26% of vacancies or solutes. It gave 0.6 to 1.3 times the measured value, but 3.5 times for one nitride whose perfect crystal is unstable. It put in the right order all ten pairs that differ only in amount, and whose measured values differ by over 20%. None had interstitials or exchanged atoms, and none was of NiAl, TiN, Ru, Mo, Rh or Ir.", "doubts": ["Its moments began parallel, and its electrons' spins never flip. Unaligned moments or spin–orbit coupling could raise the value. r²SCAN tends to overestimate metals' moments.", "Some of these results are doubtful; see the notes after them."], "results": {"PBEsol": {"the residual resistivity, in µΩ·cm": 169, "the same from each cell alone, µΩ·cm": [170, 174, 164], "the same from η of 0.2 to 0.6 eV, µΩ·cm": 171, "the same for each spin alone, along the starting moments and against them, as a mean over the cells with spin, µΩ·cm": [340, 340], "the same for the perfect crystal, which should give zero, µΩ·cm": 35.9, "states at the Fermi level, per eV and atom": 0.63, "the perfect crystal's states there": 0.27, "mean and largest size of an atom's moment, μB": [0.0, 0.02], "each cell's net moment and the sum of its atoms' moments' sizes, μB": [[0.0, 0.0], [0.0, 0.0], [0.0, 0.0]]}, "r²SCAN": {"the residual resistivity, in µΩ·cm": 168, "the same from each cell alone, µΩ·cm": [168, 176, 161], "the same from η of 0.2 to 0.6 eV, µΩ·cm": 173, "the same for each spin alone, along the starting moments and against them, as a mean over the cells with spin, µΩ·cm": [320, 350], "the same for the perfect crystal, which should give zero, µΩ·cm": 35.7, "states at the Fermi level, per eV and atom": 0.53, "the perfect crystal's states there": 0.24, "mean and largest size of an atom's moment, μB": [0.06, 0.78], "each cell's net moment and the sum of its atoms' moments' sizes, μB": [[8.3, 12.2], [8.8, 13.4], [7.4, 10.8]]}, "LDA": {"the residual resistivity, in µΩ·cm": 169, "the same from each cell alone, µΩ·cm": [169, 173, 164], "the same from η of 0.2 to 0.6 eV, µΩ·cm": 170, "the same for each spin alone, along the starting moments and against them, as a mean over the cells with spin, µΩ·cm": [340, 340], "the same for the perfect crystal, which should give zero, µΩ·cm": 36.3, "states at the Fermi level, per eV and atom": 0.64, "the perfect crystal's states there": 0.28, "mean and largest size of an atom's moment, μB": [0.0, 0.0], "each cell's net moment and the sum of its atoms' moments' sizes, μB": [[0.0, 0.0], [0.0, 0.0], [0.0, 0.0]]}}, "the methods' range, as % of their mean": 1, "the resistivity over the number of defects for each 100 of all the sites, µΩ·cm": {"PBEsol": 27, "r²SCAN": 27, "LDA": 27}, "the relaxed cells, in PBEsol": {"density, g/cm³": 4.38, "the perfect crystal's density, g/cm³": 4.34, "swelling over the perfect crystal with as many sites, % by volume (unsure by 0.5 points or more)": 2.4, "the largest principal strain of any cell against the perfect crystal, at equal volumes, % (unsure by up to 2 points)": 2.9, "rms move of the atoms from their sites, Å": 0.15, "shortest and typical distance from an atom of the first element to the nearest of the second, Å": {"Si–Si": [2.34, 2.4], "Si–Ti": [2.4, 2.53], "Ti–Ti": [2.43, 2.74]}}, "the first cell": {"vectors, Å": [[-12.759, -0.007, 0.032], [-0.008, -14.877, -0.025], [-0.036, 0.026, 15.055]], "atoms, Å": [["Si", -3.02, -10.23, 4.37], ["Si", -3.51, -8.35, 0.66], ["Si", -0.27, -8.21, 1.92], ["Si", -6.1, -10.24, 3.21], ["Si", -2.91, -10.25, 9.29], ["Si", -0.34, -8.39, 6.87], ["Si", -6.13, -10.28, 8.23], ["Si", -3.45, -8.36, 10.76], ["Si", -0.26, -8.36, 11.92], ["Si", -6.13, -10.24, 13.25], ["Si", -2.92, -6.47, 4.33], ["Si", -3.4, -4.6, 0.77], ["Si", -6.1, -6.5, 3.25], ["Si", -2.85, -6.48, 9.33], ["Si", -3.4, -4.58, 5.8], ["Si", -6.19, -6.48, 8.25], ["Si", -3.13, -6.43, 14.28], ["Si", -3.54, -4.63, 10.74], ["Si", -0.28, -4.6, 11.78], ["Si", -3.02, -2.68, 4.33], ["Si", -3.52, -0.99, 0.71], ["Si", -0.27, -0.93, 1.74], ["Si", -6.11, -2.75, 3.26], ["Si", -3.0, -2.75, 9.31], ["Si", -3.53, -0.87, 5.76], ["Si", -0.28, -0.93, 6.78], ["Si", -6.16, -2.77, 8.25], ["Si", -2.91, -2.77, 14.37], ["Si", -3.51, -0.92, 10.73], ["Si", -0.31, -0.97, 11.76], ["Si", -6.18, -2.78, 13.26], ["Si", -2.91, -13.95, 4.27], ["Si", -3.29, -12.1, 0.76], ["Si", -6.15, -13.93, 3.27], ["Si", -2.93, -13.95, 9.27], ["Si", -3.46, -12.14, 5.73], ["Si", -0.21, -12.09, 6.74], ["Si", -6.14, -13.91, 8.25], ["Si", -3.19, -14.03, 14.24], ["Si", -3.49, -12.1, 10.71], ["Si", -0.24, -12.12, 11.77], ["Si", -9.31, -10.26, 4.27], ["Si", -9.74, -8.33, 0.69], ["Si", -6.66, -8.38, 1.77], ["Si", -12.56, -10.23, 3.23], ["Si", -9.3, -10.26, 9.34], ["Si", -9.83, -8.45, 5.67], ["Si", -6.5, -8.4, 6.74], ["Si", -12.53, -10.25, 8.28], ["Si", -9.48, -10.24, 14.28], ["Si", -9.85, -8.39, 10.77], ["Si", -6.66, -8.38, 11.82], ["Si", -9.39, -6.51, 4.27], ["Si", -9.89, -4.66, 0.73], ["Si", -6.67, -4.61, 1.8], ["Si", -9.36, -6.52, 9.29], ["Si", -9.7, -4.63, 5.81], ["Si", -9.18, -6.46, 14.3], ["Si", -9.85, -4.63, 10.77], ["Si", -6.64, -4.66, 11.87], ["Si", -12.48, -6.41, 13.27], ["Si", -9.28, -2.72, 4.33], ["Si", -9.83, -0.92, 0.72], ["Si", -6.68, -0.92, 1.82], ["Si", -12.46, -2.74, 3.19], ["Si", -9.27, -2.73, 9.37], ["Si", -9.92, -0.88, 5.71], ["Si", -6.65, -0.88, 6.83], ["Si", -12.5, -2.81, 8.21], ["Si", -9.29, -2.78, 14.35], ["Si", -9.85, -0.92, 10.8], ["Si", -6.65, -0.88, 11.88], ["Si", -12.5, -2.78, 13.27], ["Si", -9.36, -13.91, 4.29], ["Si", -9.95, -12.11, 0.73], ["Si", -6.69, -12.09, 1.79], ["Si", -12.57, -13.89, 3.1], ["Si", -9.29, -13.95, 9.34], ["Si", -6.84, -12.13, 6.8], ["Si", -12.51, -13.98, 8.22], ["Si", -9.24, -13.95, 14.32], ["Si", -9.87, -12.1, 10.8], ["Si", -6.64, -12.09, 11.84], ["Si", -12.48, -14.07, 13.17], ["Ti", -2.15, -9.98, 1.99], ["Ti", -4.31, -8.34, 3.12], ["Ti", -1.21, -8.43, 4.43], ["Ti", -5.22, -10.28, 0.64], ["Ti", -2.11, -10.27, 6.86], ["Ti", -4.34, -8.36, 8.31], ["Ti", -1.12, -8.42, 9.43], ["Ti", -5.36, -10.48, 5.66], ["Ti", -3.89, -8.31, 5.76], ["Ti", -2.04, -10.27, 11.83], ["Ti", -4.24, -8.55, 13.16], ["Ti", -1.14, -8.03, 14.47], ["Ti", -5.27, -10.23, 10.65], ["Ti", -2.55, -10.2, 14.39], ["Ti", -2.18, -6.54, 1.9], ["Ti", -4.33, -4.59, 3.19], ["Ti", -1.26, -4.39, 4.19], ["Ti", -5.23, -6.44, 0.82], ["Ti", -0.26, -4.74, 1.7], ["Ti", -2.23, -6.7, 6.89], ["Ti", -4.36, -4.64, 8.18], ["Ti", -1.19, -4.47, 9.4], ["Ti", -5.4, -6.18, 5.7], ["Ti", -0.44, -4.73, 6.68], ["Ti", -2.1, -6.45, 11.91], ["Ti", -4.31, -4.46, 13.18], ["Ti", -1.2, -4.62, 14.27], ["Ti", -5.29, -6.53, 10.69], ["Ti", -5.94, -6.55, 13.38], ["Ti", -2.09, -2.72, 1.91], ["Ti", -4.35, -0.87, 3.15], ["Ti", -1.13, -0.91, 4.35], ["Ti", -5.27, -2.8, 0.66], ["Ti", -2.12, -2.64, 6.9], ["Ti", -4.35, -0.89, 8.19], ["Ti", -1.14, -0.93, 9.35], ["Ti", -5.3, -2.78, 5.72], ["Ti", -2.12, -2.79, 11.89], ["Ti", -4.31, -1.13, 13.13], ["Ti", -1.19, -0.92, 14.36], ["Ti", -5.32, -2.76, 10.7], ["Ti", -2.15, -14.12, 1.83], ["Ti", -4.31, -12.13, 3.14], ["Ti", -1.12, -12.08, 4.34], ["Ti", -5.23, -13.93, 0.83], ["Ti", -0.51, -11.97, 1.5], ["Ti", -2.07, -13.95, 6.84], ["Ti", -4.33, -12.09, 8.15], ["Ti", -1.13, -12.13, 9.33], ["Ti", -5.3, -13.9, 5.68], ["Ti", -2.13, -13.98, 11.85], ["Ti", -4.2, -11.87, 13.18], ["Ti", -1.28, -12.46, 14.13], ["Ti", -5.31, -13.93, 10.66], ["Ti", -5.87, -13.9, 13.38], ["Ti", -8.47, -10.25, 1.81], ["Ti", -10.67, -8.43, 3.1], ["Ti", -7.48, -8.36, 4.36], ["Ti", -11.58, -10.02, 0.86], ["Ti", -8.43, -10.15, 6.89], ["Ti", -10.68, -8.47, 8.14], ["Ti", -7.51, -8.41, 9.36], ["Ti", -11.72, -10.12, 5.64], ["Ti", -8.48, -10.25, 11.91], ["Ti", -10.68, -8.21, 13.2], ["Ti", -7.55, -8.48, 14.37], ["Ti", -11.67, -10.22, 10.72], ["Ti", -12.54, -10.3, 13.53], ["Ti", -8.43, -6.47, 1.87], ["Ti", -10.6, -4.49, 3.17], ["Ti", -7.53, -4.64, 4.27], ["Ti", -11.56, -6.62, 0.63], ["Ti", -12.47, -6.37, 3.55], ["Ti", -8.49, -6.77, 6.89], ["Ti", -10.58, -4.51, 8.15], ["Ti", -7.52, -4.63, 9.45], ["Ti", -11.49, -6.62, 5.93], ["Ti", -7.07, -4.61, 6.81], ["Ti", -12.5, -6.43, 8.37], ["Ti", -8.45, -6.51, 11.87], ["Ti", -10.69, -4.62, 13.2], ["Ti", -7.49, -4.58, 14.42], ["Ti", -11.61, -6.51, 10.81], ["Ti", -8.46, -2.78, 1.88], ["Ti", -10.7, -0.89, 3.14], ["Ti", -7.52, -0.9, 4.4], ["Ti", -11.61, -2.74, 0.65], ["Ti", -8.54, -2.53, 6.94], ["Ti", -10.69, -0.92, 8.19], ["Ti", -7.49, -0.89, 9.42], ["Ti", -11.62, -2.78, 5.67], ["Ti", -8.46, -2.77, 11.91], ["Ti", -10.68, -0.95, 13.2], ["Ti", -7.5, -0.93, 14.42], ["Ti", -11.64, -2.77, 10.68], ["Ti", -8.47, -13.95, 1.85], ["Ti", -10.75, -12.07, 3.15], ["Ti", -7.54, -12.09, 4.36], ["Ti", -11.67, -14.03, 0.58], ["Ti", -8.51, -14.02, 6.88], ["Ti", -10.76, -12.11, 8.35], ["Ti", -7.53, -12.08, 9.41], ["Ti", -11.74, -14.05, 5.57], ["Ti", -9.99, -12.07, 5.87], ["Ti", -8.45, -13.94, 11.91], ["Ti", -10.71, -12.26, 13.18], ["Ti", -7.57, -12.01, 14.4], ["Ti", -11.66, -13.99, 10.64]]}, "notes_on_the_results": {"doubts": ["The perfect crystal should give zero, but gives 36 µΩ·cm in PBEsol, 36 µΩ·cm in r²SCAN and 36 µΩ·cm in LDA, as the fit can take low transitions between a crystal's own bands for scattering. But these cells' spectrum in PBEsol is flat on average up to 0.3 eV, and each method's value is within 10% of what its lowest 0.05 eV gives with no fit, so the fit probably doesn't err so here.", "The perfect crystal has few or slow carriers, which so few k-points sample poorly, so with few or weak defects the value may be off severalfold."]}, "run_times": ["relaxations with the learned potential PET-MAD, and not DFT, 4 runs (192 atoms): 24 to 57 s each on 4 vCPUs (AMD EPYC, Intel Xeon).", "PBEsol relaxation, in VASP, 4 runs (192 atoms): 1,471 to 4,939 s each on 32 vCPUs (AMD EPYC, Intel Xeon).", "r²SCAN single point with optical matrix elements, in VASP, 6 runs (192 atoms): 2,264 to 13,882 s each on 32 vCPUs (AMD EPYC).", "PBEsol single point with optical matrix elements, in VASP, 6 runs (192 atoms): 1,622 to 9,434 s each on 32 vCPUs (AMD EPYC, Intel Xeon).", "LDA single point with optical matrix elements, in VASP, 6 runs (192 atoms): 1,778 to 8,692 s each on 32 vCPUs (AMD EPYC, Intel Xeon)."]}